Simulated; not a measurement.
{"series": "On CoF₂(110), one Co atom takes 1 of an anionic ligand in exchange for the surface's halide", "what_changes": "the ligand", "about": "These values are gathered from the members' own records, and the series may have further members that aren't given here. A pair of members is compared in the methods that have both. The methods disagree on it if two put it in opposite orders, each by more than any stated margin, and it's otherwise too close to tell if one is within that margin. Signs are counted likewise. A percentage is null where the mean size is within the margin. Agreement between methods doesn't show that they're right.", "quantities": [{"quantity": "the energy to take up the last ligand from its acid, in eV", "methods_and_checks": ["A model of a step in thermal atomic layer etching. Materials and reagents are varied systematically, so this pair needn't be a known or workable etch. Each value is the energy of its equation's right side less the left, so a large positive one is a very unfavourable step. What isn't in square brackets is a gas. Each gas is the one written molecule, though some would condense or form dimers, as those of Al and Ga do strongly. Plane-wave PAW DFT, with no zero-point terms. Learned potentials proposed the structures, r²SCAN+rVV10 converged them, and any other method is a single point on those. RPBE has no dispersion term, so can put a state that dispersion binds, as it does a large adsorbed molecule, far too high. This sort missed our check against the temperatures at which chlorosilanes and TiCl₄ begin to etch fluoride powders, which tests only an order. Over 17 cases, the energy of an atom's whole removal from one flat face in r²SCAN+rVV10 put 28 of 38 like pairs (74%) in the measured order, where the mark was 75% and chance gives 50%. Those cases rest on seven slabs, and no other ligand or sort of surface was tested. With two or more ligands on the atom, one search alone can miss a far lower form. "], "members": [{"member": "CH₃", "note": "[surface] + CH₄ → [Co with 1 CH₃] + HF. HSE06-D3(BJ), RPBE and rev-vdW-DF2 are less sure here.", "r²SCAN+rVV10": 2.26, "HSE06-D3(BJ)": 2.26, "rev-vdW-DF2": 1.95, "RPBE": 2.1}, {"member": "Cl", "note": "[surface] + HCl → [Co with 1 Cl] + HF. HSE06-D3(BJ), RPBE and rev-vdW-DF2 are less sure here.", "r²SCAN+rVV10": -0.46, "HSE06-D3(BJ)": -0.48, "rev-vdW-DF2": -0.48, "RPBE": -0.27}, {"member": "acac", "note": "[surface] + Hacac → [Co with 1 acac] + HF. acac is acetylacetonate. HSE06-D3(BJ), RPBE and rev-vdW-DF2 are less sure here.", "r²SCAN+rVV10": -0.66, "HSE06-D3(BJ)": -0.56, "rev-vdW-DF2": -0.63, "RPBE": 0.22}, {"member": "hfac", "note": "[surface] + Hhfac → [Co with 1 hfac] + HF. hfac is hexafluoroacetylacetonate. HSE06-D3(BJ), RPBE and rev-vdW-DF2 are less sure here.", "r²SCAN+rVV10": -0.91, "HSE06-D3(BJ)": -0.51, "rev-vdW-DF2": -0.66, "RPBE": 0.64}], "agreement": {"margin": 0.03, "all methods but RPBE": {"on_each_member's_sign": {"agree": 4, "disagree": 0}, "on_each_pair's_order": {"agree": 4, "disagree": 1, "too_close_to_tell": 1}}, "all methods": {"on_each_member's_sign": {"agree": 2, "disagree": 2}, "on_each_pair's_order": {"agree": 3, "disagree": 3}}, "HSE06-D3(BJ) against r²SCAN+rVV10": {"on_each_member's_sign": {"agree": 4, "disagree": 0}, "on_each_pair's_order": {"agree": 4, "disagree": 1, "too_close_to_tell": 1}, "mean_difference": 0.12, "mean_absolute_difference_as_percent_of_the_mean_size": 12.1, "mean_absolute_difference_in_changes_between_members_as_percent_of_their_mean_size": 14.0}, "rev-vdW-DF2 against r²SCAN+rVV10": {"on_each_member's_sign": {"agree": 4, "disagree": 0}, "on_each_pair's_order": {"agree": 5, "disagree": 0, "too_close_to_tell": 1}, "mean_difference": -0.0125, "mean_absolute_difference_as_percent_of_the_mean_size": 14.2, "mean_absolute_difference_in_changes_between_members_as_percent_of_their_mean_size": 17.8}, "RPBE against r²SCAN+rVV10": {"on_each_member's_sign": {"agree": 2, "disagree": 2}, "on_each_pair's_order": {"agree": 3, "disagree": 3}, "mean_difference": 0.615, "mean_absolute_difference_as_percent_of_the_mean_size": 64.8, "mean_absolute_difference_in_changes_between_members_as_percent_of_their_mean_size": 59.9}}}, {"quantity": "the energy for the atom to leave with its ligands, in eV", "methods_and_checks": ["A model of a step in thermal atomic layer etching. Materials and reagents are varied systematically, so this pair needn't be a known or workable etch. Each value is the energy of its equation's right side less the left, so a large positive one is a very unfavourable step. What isn't in square brackets is a gas. Each gas is the one written molecule, though some would condense or form dimers, as those of Al and Ga do strongly. Plane-wave PAW DFT, with no zero-point terms. Learned potentials proposed the structures, r²SCAN+rVV10 converged them, and any other method is a single point on those. RPBE has no dispersion term, so can put a state that dispersion binds, as it does a large adsorbed molecule, far too high. This sort missed our check against the temperatures at which chlorosilanes and TiCl₄ begin to etch fluoride powders, which tests only an order. Over 17 cases, the energy of an atom's whole removal from one flat face in r²SCAN+rVV10 put 28 of 38 like pairs (74%) in the measured order, where the mark was 75% and chance gives 50%. Those cases rest on seven slabs, and no other ligand or sort of surface was tested. With two or more ligands on the atom, one search alone can miss a far lower form. "], "members": [{"member": "CH₃", "note": "[Co with 1 CH₃] → [vacancy] + CoF(CH₃). In r²SCAN+rVV10 the vacancy can heal by 0.5 eV. HSE06-D3(BJ), RPBE and rev-vdW-DF2 are less sure here.", "r²SCAN+rVV10": 3.63, "HSE06-D3(BJ)": 3.36, "rev-vdW-DF2": 2.72, "RPBE": 1.22}, {"member": "Cl", "note": "[Co with 1 Cl] → [vacancy] + CoFCl. In r²SCAN+rVV10 the vacancy can heal by 0.5 eV. HSE06-D3(BJ), RPBE and rev-vdW-DF2 are less sure here.", "r²SCAN+rVV10": 4.42, "HSE06-D3(BJ)": 4.15, "rev-vdW-DF2": 3.3, "RPBE": 1.75}, {"member": "acac", "note": "[Co with 1 acac] → [vacancy] + CoF(acac). In r²SCAN+rVV10 the vacancy can heal by 0.5 eV. HSE06-D3(BJ), RPBE and rev-vdW-DF2 are less sure here.", "r²SCAN+rVV10": 4.27, "HSE06-D3(BJ)": 3.95, "rev-vdW-DF2": 3.09, "RPBE": 1.09}, {"member": "hfac", "note": "[Co with 1 hfac] → [vacancy] + CoF(hfac). In r²SCAN+rVV10 the vacancy can heal by 0.5 eV. HSE06-D3(BJ), RPBE and rev-vdW-DF2 are less sure here.", "r²SCAN+rVV10": 4.53, "HSE06-D3(BJ)": 3.94, "rev-vdW-DF2": 3.13, "RPBE": 0.69}], "agreement": {"margin": 0.03, "all methods but RPBE": {"on_each_member's_sign": {"agree": 4, "disagree": 0}, "on_each_pair's_order": {"agree": 4, "disagree": 1, "too_close_to_tell": 1}}, "all methods": {"on_each_member's_sign": {"agree": 4, "disagree": 0}, "on_each_pair's_order": {"agree": 2, "disagree": 4}}, "HSE06-D3(BJ) against r²SCAN+rVV10": {"on_each_member's_sign": {"agree": 4, "disagree": 0}, "on_each_pair's_order": {"agree": 4, "disagree": 1, "too_close_to_tell": 1}, "mean_difference": -0.362, "mean_absolute_difference_as_percent_of_the_mean_size": 8.6, "mean_absolute_difference_in_changes_between_members_as_percent_of_their_mean_size": 35.4}, "rev-vdW-DF2 against r²SCAN+rVV10": {"on_each_member's_sign": {"agree": 4, "disagree": 0}, "on_each_pair's_order": {"agree": 5, "disagree": 1}, "mean_difference": -1.15, "mean_absolute_difference_as_percent_of_the_mean_size": 27.4, "mean_absolute_difference_in_changes_between_members_as_percent_of_their_mean_size": 53.7}, "RPBE against r²SCAN+rVV10": {"on_each_member's_sign": {"agree": 4, "disagree": 0}, "on_each_pair's_order": {"agree": 2, "disagree": 4}, "mean_difference": -3.02, "mean_absolute_difference_as_percent_of_the_mean_size": 71.8, "mean_absolute_difference_in_changes_between_members_as_percent_of_their_mean_size": 168.4}}}, {"quantity": "the energy of the whole removal from this site, in eV", "methods_and_checks": ["A model of a step in thermal atomic layer etching. Materials and reagents are varied systematically, so this pair needn't be a known or workable etch. Each value is the energy of its equation's right side less the left, so a large positive one is a very unfavourable step. What isn't in square brackets is a gas. Each gas is the one written molecule, though some would condense or form dimers, as those of Al and Ga do strongly. Plane-wave PAW DFT, with no zero-point terms. Learned potentials proposed the structures, r²SCAN+rVV10 converged them, and any other method is a single point on those. RPBE has no dispersion term, so can put a state that dispersion binds, as it does a large adsorbed molecule, far too high. This sort missed our check against the temperatures at which chlorosilanes and TiCl₄ begin to etch fluoride powders, which tests only an order. Over 17 cases, the energy of an atom's whole removal from one flat face in r²SCAN+rVV10 put 28 of 38 like pairs (74%) in the measured order, where the mark was 75% and chance gives 50%. Those cases rest on seven slabs, and no other ligand or sort of surface was tested. With two or more ligands on the atom, one search alone can miss a far lower form. "], "members": [{"member": "CH₃", "note": "[surface] + CH₄ → [vacancy] + CoF(CH₃) + HF. In r²SCAN+rVV10 the vacancy can heal by 0.5 eV. HSE06-D3(BJ), RPBE and rev-vdW-DF2 are less sure here.", "r²SCAN+rVV10": 5.9, "HSE06-D3(BJ)": 5.62, "rev-vdW-DF2": 4.67, "RPBE": 3.32}, {"member": "Cl", "note": "[surface] + HCl → [vacancy] + CoFCl + HF. In r²SCAN+rVV10 the vacancy can heal by 0.5 eV. HSE06-D3(BJ), RPBE and rev-vdW-DF2 are less sure here.", "r²SCAN+rVV10": 3.97, "HSE06-D3(BJ)": 3.67, "rev-vdW-DF2": 2.81, "RPBE": 1.49}, {"member": "acac", "note": "[surface] + Hacac → [vacancy] + CoF(acac) + HF. In r²SCAN+rVV10 the vacancy can heal by 0.5 eV. HSE06-D3(BJ), RPBE and rev-vdW-DF2 are less sure here.", "r²SCAN+rVV10": 3.61, "HSE06-D3(BJ)": 3.4, "rev-vdW-DF2": 2.47, "RPBE": 1.31}, {"member": "hfac", "note": "[surface] + Hhfac → [vacancy] + CoF(hfac) + HF. In r²SCAN+rVV10 the vacancy can heal by 0.5 eV. HSE06-D3(BJ), RPBE and rev-vdW-DF2 are less sure here.", "r²SCAN+rVV10": 3.62, "HSE06-D3(BJ)": 3.43, "rev-vdW-DF2": 2.47, "RPBE": 1.33}], "agreement": {"margin": 0.03, "all methods but RPBE": {"on_each_member's_sign": {"agree": 4, "disagree": 0}, "on_each_pair's_order": {"agree": 5, "disagree": 0, "too_close_to_tell": 1}}, "all methods": {"on_each_member's_sign": {"agree": 4, "disagree": 0}, "on_each_pair's_order": {"agree": 5, "disagree": 0, "too_close_to_tell": 1}}, "HSE06-D3(BJ) against r²SCAN+rVV10": {"on_each_member's_sign": {"agree": 4, "disagree": 0}, "on_each_pair's_order": {"agree": 5, "disagree": 0, "too_close_to_tell": 1}, "mean_difference": -0.245, "mean_absolute_difference_as_percent_of_the_mean_size": 5.7, "mean_absolute_difference_in_changes_between_members_as_percent_of_their_mean_size": 5.5}, "rev-vdW-DF2 against r²SCAN+rVV10": {"on_each_member's_sign": {"agree": 4, "disagree": 0}, "on_each_pair's_order": {"agree": 5, "disagree": 0, "too_close_to_tell": 1}, "mean_difference": -1.17, "mean_absolute_difference_as_percent_of_the_mean_size": 27.4, "mean_absolute_difference_in_changes_between_members_as_percent_of_their_mean_size": 3.9}, "RPBE against r²SCAN+rVV10": {"on_each_member's_sign": {"agree": 4, "disagree": 0}, "on_each_pair's_order": {"agree": 5, "disagree": 0, "too_close_to_tell": 1}, "mean_difference": -2.41, "mean_absolute_difference_as_percent_of_the_mean_size": 56.4, "mean_absolute_difference_in_changes_between_members_as_percent_of_their_mean_size": 14.5}}}, {"quantity": "the energy of the whole removal from the bulk crystal, in eV", "methods_and_checks": ["A model of a step in thermal atomic layer etching. Materials and reagents are varied systematically, so this pair needn't be a known or workable etch. Each value is the energy of its equation's right side less the left, so a large positive one is a very unfavourable step. What isn't in square brackets is a gas. Each gas is the one written molecule, though some would condense or form dimers, as those of Al and Ga do strongly. Plane-wave PAW DFT, with no zero-point terms. Learned potentials proposed the structures, r²SCAN+rVV10 converged them, and any other method is a single point on those. RPBE has no dispersion term, so can put a state that dispersion binds, as it does a large adsorbed molecule, far too high. This sort missed our check against the temperatures at which chlorosilanes and TiCl₄ begin to etch fluoride powders, which tests only an order. Over 17 cases, the energy of an atom's whole removal from one flat face in r²SCAN+rVV10 put 28 of 38 like pairs (74%) in the measured order, where the mark was 75% and chance gives 50%. Those cases rest on seven slabs, and no other ligand or sort of surface was tested. With two or more ligands on the atom, one search alone can miss a far lower form. "], "members": [{"member": "CH₃", "note": "[Co's share of the crystal] + CH₄ → CoF(CH₃) + HF. RPBE is less sure here.", "r²SCAN+rVV10": 4.65, "HSE06-D3(BJ)": 4.47, "rev-vdW-DF2": 3.79, "RPBE": 2.87}, {"member": "Cl", "note": "[Co's share of the crystal] + HCl → CoFCl + HF.", "r²SCAN+rVV10": 2.72, "HSE06-D3(BJ)": 2.53, "rev-vdW-DF2": 1.94, "RPBE": 1.04}, {"member": "acac", "note": "[Co's share of the crystal] + Hacac → CoF(acac) + HF.", "r²SCAN+rVV10": 2.36, "HSE06-D3(BJ)": 2.25, "rev-vdW-DF2": 1.59, "RPBE": 0.87}, {"member": "hfac", "note": "[Co's share of the crystal] + Hhfac → CoF(hfac) + HF.", "r²SCAN+rVV10": 2.38, "HSE06-D3(BJ)": 2.29, "rev-vdW-DF2": 1.6, "RPBE": 0.89}], "agreement": {"margin": 0.03, "all methods but RPBE": {"on_each_member's_sign": {"agree": 4, "disagree": 0}, "on_each_pair's_order": {"agree": 5, "disagree": 0, "too_close_to_tell": 1}}, "all methods": {"on_each_member's_sign": {"agree": 4, "disagree": 0}, "on_each_pair's_order": {"agree": 5, "disagree": 0, "too_close_to_tell": 1}}, "HSE06-D3(BJ) against r²SCAN+rVV10": {"on_each_member's_sign": {"agree": 4, "disagree": 0}, "on_each_pair's_order": {"agree": 5, "disagree": 0, "too_close_to_tell": 1}, "mean_difference": -0.143, "mean_absolute_difference_as_percent_of_the_mean_size": 4.7, "mean_absolute_difference_in_changes_between_members_as_percent_of_their_mean_size": 5.1}, "rev-vdW-DF2 against r²SCAN+rVV10": {"on_each_member's_sign": {"agree": 4, "disagree": 0}, "on_each_pair's_order": {"agree": 5, "disagree": 0, "too_close_to_tell": 1}, "mean_difference": -0.798, "mean_absolute_difference_as_percent_of_the_mean_size": 26.3, "mean_absolute_difference_in_changes_between_members_as_percent_of_their_mean_size": 3.7}, "RPBE against r²SCAN+rVV10": {"on_each_member's_sign": {"agree": 4, "disagree": 0}, "on_each_pair's_order": {"agree": 5, "disagree": 0, "too_close_to_tell": 1}, "mean_difference": -1.61, "mean_absolute_difference_as_percent_of_the_mean_size": 53.2, "mean_absolute_difference_in_changes_between_members_as_percent_of_their_mean_size": 14.7}}}]}